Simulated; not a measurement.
{"formula": "Na3Eu3AlP4", "space_group": "P6_3mc", "property": "band gap", "method": {"name": "HSE06, without phonons or spin–orbit coupling", "program": "our DFT code", "known_error": "In our tests on three rock-salt chalcogenides of divalent europium, HSE06's gap was 1 to 1.5 eV narrower than the measured one, and we have no test on its other compounds."}, "notes": ["With divalent europium this gap depends on the code: VASP's is usually about 0.3 eV narrower than our DFT code's.", "HSE06 with spin–orbit coupling isn't set up here for magnets.", "The remaining notes are on the crystal's structure and ground state.", "r²SCAN can make the volume of a compound of divalent Eu 5% too small.", "r²SCAN can choose the wrong magnetic order in a metal."], "caution": "The crystal's structure or ground state is in some doubt; see the notes after the results.", "structure": {"cell": {"a": 9.301, "c": 7.18}, "sites": [["Na", "6c", 0.1337, 0.8663, 0], ["Eu", "6c", 0.4762, 0.5238, 0.3297], ["Al", "2b", "1/3", "2/3", 0.7048], ["P", "2b", "1/3", "2/3", 0.0483], ["P", "6c", 0.1917, 0.8083, 0.606]], "relaxed_in": "r²SCAN", "starting_structure": "a guess, made by putting other elements into another crystal's structure, and relaxing or resizing it with learned potentials"}, "values": {"band_gap_eV": 0.88, "gap_type": "direct", "valence_top_at": "Γ", "conduction_bottom_at": "Γ", "least_direct_gap_eV": 0.88, "band_gap_with_spin_orbit_eV": null}, "ground_state": {"method": "r²SCAN", "program": "our DFT code", "energy_above_hull_meV_per_atom": 0, "band_gap_eV": 0.0, "magnetic_order": "ferromagnetic"}, "notes_on_the_results": {"notes": ["Both edges belong to the majority spin.", "The structure was relaxed as a metal's, since r²SCAN leaves it no gap.", "The remaining notes are on the crystal's structure and ground state.", "r²SCAN puts europium's filled 4f states too high, which often closes a gap, and then makes its magnetic order unreliable. In that functional the crystal's electrons nearly fill whole bands, so the real one may well be a semiconductor."]}, "run_times": {"this_property": ["Our DFT code, HSE06 single point with band energies, 3 runs (22 atoms, 36 k-points, spin-polarised): from 2.3 min (bands at 5 k-points) to 4.3 min (bands at 3 k-points) on 32 vCPUs (Intel Xeon), summing to 8.9 min.", "Our DFT code, PBEsol+U single point, 2 runs (22 atoms, 2×2×2 k-mesh, spin-polarised): 16 to 21 s each on 4 vCPUs (Intel Xeon).", "Our DFT code, PBEsol+U search for the lowest filling of the orbitals (22 atoms, 2×2×2 k-mesh, spin-polarised, light settings): 83 s on 4 vCPUs (Intel Xeon).", "Together these used 4.9 vCPU-hours."]}}